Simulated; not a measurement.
{"formula": "Nb8Ru", "space_group": "I4/mmm", "property": "surface energy and work function", "of": {"face": "(1 0 1)", "termination": "half a plane of Nb2Ru, with 3 Nb at 1.04 Å beneath it as cut"}, "method": {"name": "r²SCAN on a slab", "program": "dft", "known_error": "In our r²SCAN tests, work functions were 0.2 eV too low on average and up to 0.7 (37 faces of 16 crystals), and five elements' mean surface energies within 21% of measurement; compounds' are untested."}, "notes": ["The surface stress is rough: in our test on one face of a metal, it went from 0.8 to 1.9 N/m with the mesh and the thickness.", "The cut leaves half of one plane on each side, and a face that ends in a whole plane can have very different values.", "The cut breaks 47.5 Nb–Nb (2.81 to 3.30 Å), 13.9 Nb–Ru (2.78 to 3.24 Å) and 2.0 Ru–Ru (3.27 Å) bonds per nm², for the two new faces together.", "The slab is bare and stoichiometric. A learned potential (PET-OMat) chose its cut and starting positions, from which r²SCAN relaxed it. A reconstruction may have been missed, and no other thickness was tried."], "structure": {"cell": {"a": 9.788, "c": 3.273}, "sites": [["Nb", "8h", 0.3374, 0.3374, 0], ["Nb", "8i", 0.3309, 0, 0], ["Ru", "2a", 0, 0, 0]], "relaxed_in": "r²SCAN", "starting_structure": "a calculated one from the Open Quantum Materials Database", "slab": {"atoms": 72, "thickness_A": 12.4, "surface_cell": {"a": 9.79, "b": 10.32, "gamma": 90.0}}}, "values": {"surface_energy_J_per_m2": 2.72, "work_function_eV": 3.67, "tensile_surface_stress_averaged_over_directions_N_per_m": 2.2, "outer_atoms_move_out_from_slab_middle_A": {"Ru": -0.44, "Nb": -0.23}}, "ground_state": {"method": "r²SCAN", "program": "dft", "energy_above_hull_meV_per_atom": 0, "magnetic_order": "none"}, "notes_on_the_results": {"notes": ["Another cut of this face gives 2.62 J/m²."]}, "run_times": {"this_property": ["The learned potential PET-OMat, first guess at the structure, which DFT may not use (9 atoms): 8 s on 4 vCPUs (AMD EPYC).", "The learned potential PET-OMat, screening and relaxations of candidate slabs, 3 runs (at most 112 atoms): from 36 s (1 face) to 2.2 min (11 faces) on 16 vCPUs (AMD EPYC), summing to 3.5 min.", "r²SCAN relaxation in a fixed cell, 4 runs (cell with vacuum): from 58 s (27 atoms, 48 k-points, 7 steps) to 2.7 min (72 atoms, 16 k-points, 7 steps) on 16 vCPUs (Intel Xeon), summing to 6.0 min.", "r²SCAN single point, 6 runs: from 20 s (27 atoms, 102 k-points, cell with vacuum) to 2.3 min (72 atoms, 36 k-points, cell with vacuum) on 16 vCPUs, summing to 6.2 min.", "r²SCAN single point, 2 runs (9 atoms): 91 s (1,344 k-points) and 3.5 min (1,360 k-points) on 4 vCPUs (Intel Xeon).", "Together these used 4.5 vCPU-hours.", "These runs were for 4 cuts of its faces together."]}}